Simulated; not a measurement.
{"formula": "Rb2ZnSi2O6", "space_group": "C222_1", "property": "band gap under pressure", "method": {"name": "r²SCAN, from cells of slightly less and more volume with the shape and atoms relaxed, at 0 K", "program": "dft", "known_error": "In our tests of r²SCAN on nine mostly stiff crystals without moments, the gap's dE/d ln V was on average 1.0 eV from the measured one and its dE/dP 7 meV per GPa, though a soft crystal's error per GPa can be many times that."}, "notes": ["The remaining notes are on the crystal's structure and ground state.", "The gap in r²SCAN is typically 20 to 30% too narrow, by our tests."], "values": {"gap_slope_with_pressure_meV_per_GPa": 90.1, "gap_slope_with_log_volume_eV": -4.93, "least_direct_gap_slope_with_log_volume_eV": -4.24, "hydrostatic_bulk_modulus_GPa": 54.7}, "structure": {"cell": {"a": 6.571, "b": 9.616, "c": 10.51}, "sites": [["Rb", "8c", 0.1107, 0.172, 0.4211], ["Zn", "4b", 0, 0.8121, 0.25], ["Si", "8c", 0.1493, 0.4787, 0.6381], ["O", "4a", 0.4746, 0, 0], ["O", "4b", 0, 0.4574, 0.25], ["O", "8c", 0.1467, 0.0707, 0.8679], ["O", "8c", 0.1868, 0.3154, 0.6619]], "relaxed_in": "r²SCAN", "starting_structure": "a guess, made by putting other elements into another crystal's structure, and relaxing or resizing it with learned potentials"}, "ground_state": {"method": "r²SCAN", "program": "dft", "energy_above_hull_meV_per_atom": 0, "band_gap_eV": 4.69, "magnetic_order": "none"}, "notes_on_the_results": {"notes": ["With 2% less and more volume (steps of 0.02 in ln V), and the shape and atoms relaxed, the pressure changes by +1.16 and −1.03 GPa, which is a bulk modulus of 54.7 GPa. Each 1% of volume changes a by 0.66%, b by 0.22% and c by 0.12%.", "The r²SCAN gap changes by +98 meV when squeezed and by −99 meV when stretched, so dE/d ln V is −4.93 eV and dE/dP is 90.1 meV per GPa.", "The least direct gap changes by +86 meV when squeezed and by −84 meV when stretched, so its dE/d ln V is −4.24 eV and its dE/dP is 77.5 meV per GPa."]}, "run_times": {"this_property": ["r²SCAN relaxation in a fixed cell, 6 runs (22 atoms, 144 k-points): from 9 s (2 steps) to 57 s (6 steps) on 16 vCPUs, summing to 3.4 min.", "r²SCAN single point with band energies, 3 runs (22 atoms, 32 k-points, bands at 52 k-points): 15 to 21 s each on 16 vCPUs (Intel Xeon), summing to 54 s.", "Together these used 68 vCPU-minutes."]}}